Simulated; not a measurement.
{"formula": "Sr4Bi2O9", "space_group": "P2_1/c", "property": "relaxed structure and formation energy", "method": {"name": "r²SCAN", "program": "dft", "known_error": "On oxides and halides in our tests, it missed measured formation enthalpies by 0.07 eV per atom and volumes by 1% on average. Its competing phases and elements may have used any of our builds. Put on one zero, their energies agreed within 0.13 meV per atom in nine of ten, but about one magnetic run in fifty ended in another state."}, "notes": ["A learned potential took the relaxation's first steps, and DFT finished it. No distortion of lower symmetry was looked for, except any that an order of spins or orbitals brings, so the crystal may be unstable against one.", "The values with spin–orbit coupling rest on a further run, with no atom moved. All the others leave it out. In our tests on four compounds of Pb, formation energies lay 0.12 eV per atom below measured enthalpies on average without the coupling, and 0.03 below with it.", "The hull is built from a list of measured and predicted phases of these elements, in the same method. Most of those were relaxed by a learned potential and then loosely by DFT, which in a few left the potential's cell as it was.", "Without spin–orbit coupling, which lowers free atoms of Tl, Pb, Bi and Po, the cohesive energy is too high.", "A label such as Sr1 counts that element's sites, in the structure's order.", "The formation energy is relative to fcc Sr (ferromagnetic in r²SCAN, unlike the real metal; the moments lower that metal by about 8 meV per Sr atom), rhombohedral Bi and O₂ molecules.", "Our list of phases has no other structure of this formula, so none was compared.", "The gap in r²SCAN is typically 20 to 30% too narrow, by our tests."], "structure": {"cell": {"a": 8.45, "b": 6.124, "c": 19.716, "beta": 114.96}, "sites": [["Sr", "4e", 0.0718, 0.0525, 0.8293], ["Sr", "4e", 0.1592, 0.001, 0.6673], ["Sr", "4e", 0.2499, 0.5528, 0.0097], ["Sr", "4e", 0.4177, 0.0477, 0.1667], ["Bi", "2a", 0, 0, 0], ["Bi", "2b", 0.5, 0, 0], ["Bi", "4e", 0.3303, 0.5069, 0.8376], ["O", "4e", 0.0912, 0.2107, 0.5548], ["O", "4e", 0.143, 0.6637, 0.5986], ["O", "4e", 0.1518, 0.0513, 0.3792], ["O", "4e", 0.194, 0.1896, 0.2462], ["O", "4e", 0.2166, 0.7133, 0.2788], ["O", "4e", 0.2256, 0.5388, 0.4666], ["O", "4e", 0.4623, 0.0336, 0.6907], ["O", "4e", 0.4697, 0.2046, 0.9065], ["O", "4e", 0.4967, 0.7176, 0.9353]], "relaxed_in": "r²SCAN", "before_relaxation": {"source": "a guess, made by putting other elements into another crystal's structure, and relaxing or resizing it with learned potentials", "space_group": "P2_1/c", "cell": {"a": 8.467, "b": 6.126, "c": 19.744, "beta": 115.1}, "sites": [["Sr", "4e", 0.0743, 0.0537, 0.8296], ["Sr", "4e", 0.1608, 0.0015, 0.6668], ["Sr", "4e", 0.2523, 0.553, 0.0098], ["Sr", "4e", 0.4173, 0.0487, 0.1664], ["Bi", "2a", 0, 0, 0], ["Bi", "2b", 0.5, 0, 0], ["Bi", "4e", 0.3281, 0.5085, 0.8366], ["O", "4e", 0.0957, 0.2122, 0.5551], ["O", "4e", 0.144, 0.6658, 0.598], ["O", "4e", 0.1489, 0.0471, 0.3778], ["O", "4e", 0.1908, 0.1869, 0.2447], ["O", "4e", 0.2199, 0.709, 0.2784], ["O", "4e", 0.2262, 0.5402, 0.4668], ["O", "4e", 0.4633, 0.0309, 0.6907], ["O", "4e", 0.4654, 0.2026, 0.9058], ["O", "4e", 0.4951, 0.717, 0.9357]]}}, "values": {"formation_energy_eV_per_atom": -2.206, "energy_above_hull_meV_per_atom": 0, "cohesive_energy_eV_per_atom": 4.69, "band_gap_eV": 1.49, "gap_is_direct": false, "least_direct_gap_eV": 1.5, "density_g_per_cm3": 6.55, "volume_Å3_per_atom": 15.42, "magnetic_order": "none", "formation_energy_with_spin_orbit_eV_per_atom": -2.145, "band_gap_with_spin_orbit_eV": 1.52, "least_direct_gap_with_spin_orbit_eV": 1.53, "dimensions_of_bonding": 3, "is_polar": false, "nearest_neighbours_Å": {"Bi–O": 2.03, "Sr–O": 2.39}, "neighbours": {"Sr1 and Sr3": "8 O at 2.43 to 3.19 Å [more O from 3.29 Å]", "Sr2": "6 O at 2.39 to 2.44 Å [SrO₆ octahedron, angles 83 to 100°]", "Sr4": "8 O at 2.50 to 3.09 Å [2 more O at 3.59 to 3.62 Å]", "Bi1, Bi2 and Bi3": "6 O at 2.03 to 2.30 Å", "O1 and O4": "1 Bi at 2.05 to 2.07 Å and 4 Sr at 2.39 to 3.09 Å", "O2 and O5": "1 Bi at 2.06 Å and 4 Sr (2 at 2.43 to 2.50 and 2 at 2.82 to 2.99 Å)", "O3 and O7": "1 Bi at 2.03 to 2.06 Å and 3 Sr at 2.41 to 2.61 Å", "O6": "2 Bi at 2.14 and 2.28 Å (146° apart) and 2 Sr at 2.52 and 2.62 Å", "O8 and O9": "2 Bi at 2.14 to 2.30 Å (145° apart) and 3 Sr (2 at 2.56 to 2.80 and 1 at 3.18 to 3.19 Å)"}, "shortest_distances_of_other_pairs_Å": {"Sr–Sr": 3.39, "Sr–Bi": 3.41}, "lowest_mixture_of_other_formulas": [{"formula": "Sr6Bi2O11", "space_group": "P1", "share_of_atoms": 0.633, "formation_energy_eV_per_atom": -2.376, "structure_is_by_analogy": true}, {"formula": "Sr2Bi2O7", "space_group": "Imma", "share_of_atoms": 0.367, "formation_energy_eV_per_atom": -1.875, "structure_is_by_analogy": true}], "energy_above_that_mixture_meV_per_atom": -14}, "notes_on_the_results": {"notes": ["Through their 8 O, Sr1 and Sr4 each share faces with 1 Sr and 1 Bi, edges with 5 Sr and 3 Bi, and corners with 7 Sr and 1 Bi. Through its 6 O, Sr2 shares faces with 2 Sr, edges with 4 Sr, and corners with 2 Sr (Sr–O–Sr 104 to 109°) and 6 Bi. Through its 8 O, Sr3 shares faces with 2 Bi, edges with 6 Sr and 2 Bi, and corners with 6 Sr and 2 Bi. Through their 6 O, Bi1 and Bi3 each share faces with 2 Sr, edges with 4 Sr, and corners with 6 Sr and 2 Bi (Bi–O–Bi 145 to 146°). Through its 6 O, Bi2 shares faces with 2 Sr, edges with 4 Sr, and corners with 2 Sr and 6 Bi (Bi–O–Bi 145 to 146°).", "The relaxed crystal is itself among the listed phases, one built by analogy with a form of Sr₄U₂O₉.", "No moments survive from a start with parallel spins.", "The band gap is indirect, from a point near k = (0.41, 0.39, 0.06) to Γ. The least direct gap lies at Γ. Here k is in the reciprocal axes of the conventional cell."]}, "run_times": {"relaxation_and_ground_state": ["The learned potential PET-MAD, first guess at the structure, which DFT may not use (60 atoms): 16 s on 4 vCPUs (Intel Xeon).", "r²SCAN single point, 3 runs (60 atoms): from 10 s (8 k-points) to 27 s (50 k-points) on 16 vCPUs (AMD EPYC), summing to 61 s.", "r²SCAN relaxation (60 atoms, 12 k-points, 6 steps): 25 s on 16 vCPUs (AMD EPYC).", "r²SCAN single point with band energies, 3 runs (60 atoms, 12 k-points): from 18 s (bands at 17 k-points) to 38 s (bands at 38 k-points) on 16 vCPUs (AMD EPYC), summing to 88 s.", "r²SCAN+SOC single point with band energies (60 atoms, 8 k-points, bands at 12 k-points): 91 s on 16 vCPUs (AMD EPYC).", "Together these used 72 vCPU-minutes."]}}